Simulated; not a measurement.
{"formula": "AgAuSb4", "space_group": "P2/m", "property": "relaxed structure and formation energy", "method": {"name": "r²SCAN+rVV10", "program": "dft"}, "notes": ["A learned potential took the relaxation's first steps, and DFT finished it. No distortion of lower symmetry was looked for, except any that an order of spins or orbitals brings, so the crystal may be unstable against one.", "The values with spin–orbit coupling rest on a further run, with no atom moved. All the others leave it out.", "The hull is built from a list of measured and predicted phases of these elements, in the same method. Most of those were relaxed by a learned potential and then loosely by DFT, which in a few left the potential's cell as it was.", "In our tests the cohesive energies of 22 transition metals missed by 0.4 eV per atom on average, and a compound carries its elements' errors in proportion.", "The states at the Fermi level are averaged over about 0.1 eV.", "A label such as Sb1 counts that element's sites, in the structure's order.", "The formation energy is relative to fcc Ag, fcc Au and rhombohedral Sb.", "Our list of phases has no other structure of this formula, so none was compared."], "values": {"formation_energy_eV_per_atom": 0.055, "energy_above_hull_meV_per_atom": 87, "cohesive_energy_eV_per_atom": 2.97, "band_gap_eV": 0.0, "states_at_fermi_level_per_eV_per_atom": 0.42, "unenhanced_sommerfeld_coefficient_mJ_per_K2_per_mol_of_atoms": 0.98, "density_g_per_cm3": 8.85, "volume_Å3_per_atom": 24.77, "magnetic_order": "none", "formation_energy_with_spin_orbit_eV_per_atom": 0.056, "band_gap_with_spin_orbit_eV": 0.0, "states_at_fermi_level_with_spin_orbit_per_eV_per_atom": 0.45, "dimensions_of_bonding": 3, "is_polar": false, "nearest_neighbours_Å": {"Au–Sb": 2.83, "Ag–Sb": 2.89}, "neighbours": {"Ag": "6 Sb at 2.89 Å [octahedron]", "Au": "6 Sb (2 at 2.83 and 4 at 2.86 Å) [octahedron]", "Sb1": "2 Au at 2.86 Å, 1 Ag at 2.89 Å and 3 Sb (1 at 2.97 and 2 at 3.01 Å)", "Sb2": "1 Au at 2.83 Å, 2 Ag at 2.89 Å and 3 Sb (2 at 3.01 and 1 at 3.08 Å)"}, "lowest_mixture_of_other_formulas": [{"formula": "Sb", "share_of_atoms": 0.444}, {"formula": "AuSb2", "space_group": "Pa-3", "share_of_atoms": 0.333, "formation_energy_eV_per_atom": -0.055, "structure_is_from": "the Materials Project"}, {"formula": "Ag3Au", "space_group": "Pm-3m", "share_of_atoms": 0.222, "formation_energy_eV_per_atom": -0.058, "structure_is_from": "the Materials Project"}], "energy_above_that_mixture_meV_per_atom": 87}, "structure": {"cell": {"a": 5.114, "b": 4.101, "c": 7.087, "beta": 89.99}, "sites": [["Ag", "1a", 0, 0, 0], ["Au", "1f", 0, 0.5, 0.5], ["Sb", "2m", 0.3175, 0, 0.6632], ["Sb", "2n", 0.3171, 0.5, 0.1722]], "relaxed_in": "r²SCAN+rVV10", "before_relaxation": {"source": "a calculated one from the Open Quantum Materials Database", "space_group": "P2/m", "cell": {"a": 5.131, "b": 4.171, "c": 7.201, "beta": 90.01}, "sites": [["Ag", "1a", 0, 0, 0], ["Au", "1f", 0, 0.5, 0.5], ["Sb", "2m", 0.3165, 0, 0.6641], ["Sb", "2n", 0.3145, 0.5, 0.1725]]}}, "notes_on_the_results": {"notes": ["No lower state came from starting with parallel spins."], "on_the_method": {"known_error": "On compounds with a large volume per atom in our tests, it missed measured formation enthalpies by 0.06 eV per atom and volumes by 1.7% on average. Its competing phases and elements may have used any of our builds. Put on one zero, their energies agreed within 0.13 meV per atom in nine of ten, but about one magnetic run in fifty ended in another state."}}, "run_times": {"relaxation_and_ground_state": ["The learned potential PET-MAD, first guess at the structure, which DFT may not use (6 atoms): 17 s on 4 vCPUs (AMD EPYC).", "r²SCAN+rVV10 single point, 2 runs (6 atoms): 16 s (224 k-points, light settings) and 18 s (72 k-points, spin-polarised) on 4 vCPUs (Intel Xeon).", "r²SCAN+rVV10 single point, 3 runs (6 atoms): from 6 s (224 k-points, spin-polarised, light settings) to 8 s (560 k-points) on 16 vCPUs (AMD EPYC), summing to 21 s.", "r²SCAN+rVV10 relaxation, 2 runs (6 atoms): 9 s (252 k-points, 6 steps) and 12 s (560 k-points, 5 steps) on 16 vCPUs (AMD EPYC).", "r²SCAN+rVV10 single point with band energies (6 atoms, 280 k-points, bands at 420 k-points): 11 s on 16 vCPUs (Intel Xeon).", "r²SCAN+rVV10 single point with density of states (6 atoms, 120 k-points, 960-point k-mesh for the density of states): 26 s on 16 vCPUs (Intel Xeon).", "r²SCAN+rVV10+SOC single point with density of states (6 atoms, 120 k-points, 960-point k-mesh for the density of states): 27 s on 16 vCPUs (AMD EPYC).", "Together these used 32 vCPU-minutes."]}}